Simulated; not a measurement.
{"formula": "SrMg9Al2", "space_group": "I4_1/amd", "property": "Bader charges", "method": {"name": "r²SCAN, with Bader's analysis of the density", "program": "our DFT code", "known_error": "In our tests on over 100 crystals, our DFT code's and VASP's mean charges of an element differed by 0.01 e in the median, and by about 0.3 e at most, in perchlorates, where our DFT code's match a calculation with all the electrons."}, "notes": ["A Bader charge is not an oxidation state: in a salt it's usually smaller, and in an alloy it also counts how the atoms share the space.", "Our own script averages the atoms' charges, and gives any maximum of the density on a bond between two like atoms of a non-metal or metalloid to those atoms.", "Electrons between the atoms, as in an electride, count as an atom's unless the density has a maximum there."], "caution": "Some of these results are doubtful; see the notes after them.", "structure": {"origin_choice": 2, "cell": {"a": 12.123, "c": 7.771}, "sites": [["Sr", "4a", 0, 0.75, 0.125], ["Mg", "4b", 0, 0.25, 0.375], ["Mg", "32i", 0.1233, 0.049, 0.1848], ["Al", "8d", 0, 0, 0.5]], "relaxed_in": "r²SCAN", "starting_structure": "a calculated one from the Alexandria database"}, "values": {"mean_charges_e": {"Sr": 1.3, "Mg": null, "Al": -4.04}, "mean_basin_volumes_Å3": {"Sr": 23.8, "Mg": 14.3, "Al": 60.3}, "electrons_outside_the_atoms_per_formula_unit": null}, "ground_state": {"method": "r²SCAN", "program": "our DFT code", "energy_above_hull_meV_per_atom": 18, "magnetic_order": "none"}, "notes_on_the_results": {"notes": ["The density has maxima away from the nuclei, whose 1.13 electrons per formula unit belong to no atom.", "Some are so faint that a small change of the density could remove them. Mg has +0.88 e with them and about +0.75 without, so its charge is not settled.", "The basins leave out 4% of the cell, where the density is under 0.001 electrons per bohr³ or belongs to no atom."]}, "run_times": {"this_property": ["Our DFT code, r²SCAN single point with Bader charges (24 atoms, 160 k-points): 25 s on 16 vCPUs (AMD EPYC)."]}}